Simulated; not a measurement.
{"material": "TiN(001) on BeO(11−20) (wurtzite structure)", "family": "metal films on oxides and halides", "design": {"metal": "TiN(001)", "substrate": "BeO(11-20)"}, "interface": "TiN(001) on BeO(11−20) (wurtzite structure)", "metal_structure": "rock salt", "model": "A clean film on a clean face, at 0 K. It is strained to a common cell with at least six of its atoms to a layer, and never to a smaller one or a multiple of that, even where the two lattices match, so it usually meets the face at many different sites. The work of adhesion is the work to part them, or twice the metal's surface energy if that is less. The contact angle follows from it by the Young–Dupré equation.", "method": "r²SCAN+rVV10 with PAW at 450 eV, in the DFT code. The learned potential PET-MAD searched for the face's reconstruction and the film's placing, and DFT relaxed the lowest that it found, with the ceramic's lower half held and the film's outer layers rigid. There is no dipole correction. Each material's crystal and surface energy, and an insulator's band edges, were calculated once beforehand, and aren't among this design's timed runs.", "check_against_measurements": {"summary": "The work of adhesion was compared with published wetting, mostly read at second hand (Harding 1970, Ogino 1973, Li 1992, Gladkikh 2015, and others). Nearly all is of liquid drops, whose works were divided by 0.78, the median ratio of the liquids' measured tensions to the calculated surface energies. On 46 pairs, changes were 0.73 J/m² off, against 0.84 for predicting none, but changes of substrate alone were no better than predicting none, and Fe, Co and Ni on silica came out about 1 J/m² too low. So the least change is supported only for a change of metal. A single contact angle, fitted to all pairs, does better, at 0.60. Pairs that reacted in the laboratory were left out, though some are allowed here, such as Ti on MgO. The angle was not scored, and the height and the barrier are unchecked. Three pairs that were found later, on Y₂O₃ and BaTiO₃, were missed by 0.4 to 0.6 J/m², and leave those figures nearly as they are. Only 16 of the listed crystals were compared, so the rest are unchecked, as are films of Sb, Bi and compounds.", "properties": {"work of adhesion": {"bar": "missed, with an error in a change of 0.73 J/m² where at most 0.45 was allowed, and 73% of signs right where 80% were needed", "least_change_taken_as_resolved": "0.8 J/m²"}}, "failed": {"a work of adhesion's change between two substrates": "an error in a change of 0.68 J/m², against a bar of 0.45 and 0.60 for predicting no change"}}, "warnings": ["The film is perfectly ordered, and none of its elements is let gather at a face. Its contact angle is only formal."], "work_of_adhesion_J_per_m2": 0.47, "work_to_part_J_per_m2": 0.47, "work_to_part_before_sides_relax_J_per_m2": 0.52, "work_to_part_by_PET_MAD_J_per_m2": 0.33, "given_back_as_sides_relax_J_per_m2": {"film": 0.02, "ceramic": 0.03}, "contact_angle_degrees": 137, "metal_surface_energy_J_per_m2": 1.78, "ceramic_surface_energy_mean_of_both_faces_J_per_m2": 1.84, "first_layer_above_highest_ceramic_atom_angstrom": 2.75, "first_layer_to_nearest_ceramic_atom": {"N–Be": {"least_angstrom": 2.8, "mean_angstrom": 3.2, "film_atoms": 9, "film_atoms_near_the_least": 3, "near_means_within_angstrom": 0.35}, "N–O": {"least_angstrom": 2.86, "mean_angstrom": 3.07, "film_atoms": 9, "film_atoms_near_the_least": 8, "near_means_within_angstrom": 0.35}, "Ti–Be": {"least_angstrom": 3.13, "mean_angstrom": 3.34, "film_atoms": 9, "film_atoms_near_the_least": 6, "near_means_within_angstrom": 0.35}, "Ti–O": {"least_angstrom": 2.76, "mean_angstrom": 3.16, "film_atoms": 9, "film_atoms_near_the_least": 3, "near_means_within_angstrom": 0.35}}, "in_the_top_angstrom_of_a_cell_of_the_bare_face": "2 O and 2 Be", "area_angstrom2": 81.2, "film_principal_strains": [0.0384, -0.0266], "angle_as_laid_between_film_shortest_in_plane_bond_and_face_shortest_repeat_degrees": 46.8, "k_mesh": [3, 3, 1], "electron_barrier_with_HSE06_edges_eV": 3.76, "ceramic_HSE06_gap_on_its_mesh_eV": 9.63, "barrier_range_over_the_middle_atoms_eV": 0.28, "barrier_definition": "The bulk's HSE06 conduction edge, lined up on the electrostatic potential at the slab's middle atoms, less the slab's r²SCAN+rVV10 Fermi level. The range is the span of those atoms' line-ups. That span is between single sites of a thin, relaxed slab, and isn't the mean's error. In 173 test designs the innermost atoms alone moved the mean by at most about 0.25 eV.", "bulk_HSE06_and_r2SCAN_edges_seconds_on_16_CPUs": 11, "structure_relaxed_by_PET_MAD": {"cell_angstrom": [[0.0, 8.725, 0.0], [-9.307, 0.0, 0.0], [0.0, 0.0, 28.192]], "elements": ["Be", "Be", "Be", "Be", "O", "O", "O", "O", "Be", "Be", "Be", "Be", "O", "O", "O", "O", "Be", "Be", "Be", "Be", "Be", "Be", "Be", "Be", "O", "O", "O", "O", "O", "O", "O", "O", "Be", "Be", "Be", "Be", "O", "O", "O", "O", "Be", "Be", "Be", "Be", "O", "O", "O", "O", "Be", "Be", "Be", "Be", "Be", "Be", "Be", "Be", "O", "O", "O", "O", "O", "O", "O", "O", "Be", "Be", "Be", "Be", "Be", "Be", "Be", "Be", "O", "O", "O", "O", "O", "O", "O", "O", "Be", "Be", "Be", "Be", "O", "O", "O", "O", "Be", "Be", "Be", "Be", "O", "O", "O", "O", "Be", "Be", "Be", "Be", "Be", "Be", "Be", "Be", "O", "O", "O", "O", "O", "O", "O", "O", "Ti", "Ti", "Ti", "Ti", "Ti", "Ti", "Ti", "Ti", "Ti", "N", "N", "N", "N", "N", "N", "N", "N", "N", "Ti", "Ti", "Ti", "Ti", "Ti", "Ti", "Ti", "Ti", "Ti", "N", "N", "N", "N", "N", "N", "N", "N", "N", "Ti", "Ti", "Ti", "Ti", "Ti", "Ti", "Ti", "Ti", "Ti", "N", "N", "N", "N", "N", "N", "N", "N", "N", "Ti", "Ti", "Ti", "Ti", "Ti", "Ti", "Ti", "Ti", "Ti", "N", "N", "N", "N", "N", "N", "N", "N", "N"], "positions_angstrom": [[-1.718, 2.07, 5.68], [-6.371, 2.07, 5.68], [-1.718, 6.433, 5.68], [-6.371, 6.433, 5.68], [-1.571, 0.567, 5.5], [-6.225, 0.567, 5.5], [-1.571, 4.93, 5.5], [-6.225, 4.93, 5.5], [-2.934, 4.251, 5.682], [-7.588, 4.251, 5.682], [-2.934, 8.614, 5.682], [-7.588, 8.614, 5.682], [-3.082, 2.748, 5.502], [-7.736, 2.748, 5.502], [-3.082, 7.111, 5.502], [-7.736, 7.111, 5.502], [-0.76, 4.362, 6.768], [-5.413, 4.362, 6.768], [-0.76, -0.0, 6.768], [-5.413, -0.0, 6.768], [-3.893, 2.181, 6.768], [-8.547, 2.181, 6.768], [-3.893, 6.543, 6.768], [-8.547, 6.543, 6.768], [-0.779, 2.714, 6.8], [-5.433, 2.714, 6.8], [-0.779, 7.076, 6.8], [-5.433, 7.076, 6.8], [-3.874, 0.533, 6.801], [-8.527, 0.533, 6.801], [-3.874, 4.895, 6.801], [-8.527, 4.895, 6.801], [-1.554, 2.173, 8.177], [-6.208, 2.173, 8.177], [-1.554, 6.536, 8.177], [-6.208, 6.536, 8.177], [-1.545, 0.528, 8.163], [-6.198, 0.528, 8.163], [-1.545, 4.89, 8.163], [-6.198, 4.89, 8.163], [-3.098, 4.354, 8.178], [-7.752, 4.354, 8.178], [-3.098, 8.717, 8.178], [-7.752, 8.717, 8.178], [-3.108, 2.708, 8.164], [-7.762, 2.708, 8.164], [-3.108, 7.071, 8.164], [-7.762, 7.071, 8.164], [-0.776, 4.357, 9.509], [-5.429, 4.357, 9.509], [-0.776, 8.72, 9.509], [-5.429, 8.72, 9.509], [-3.878, 2.176, 9.509], [-8.531, 2.176, 9.509], [-3.878, 6.538, 9.509], [-8.531, 6.538, 9.509], [-0.776, 2.71, 9.509], [-5.429, 2.71, 9.509], [-0.776, 7.072, 9.509], [-5.429, 7.072, 9.509], [-3.878, 0.528, 9.509], [-8.531, 0.528, 9.509], [-3.878, 4.891, 9.509], [-8.531, 4.891, 9.509], [-3.096, 4.353, 10.825], [-7.754, 4.354, 10.827], [-3.096, 8.716, 10.811], [-7.754, 8.718, 10.814], [-1.552, 2.175, 10.824], [-6.21, 2.175, 10.825], [-1.552, 6.533, 10.813], [-6.211, 6.532, 10.812], [-3.103, 2.712, 10.872], [-7.764, 2.712, 10.902], [-3.102, 7.074, 10.852], [-7.763, 7.073, 10.874], [-1.543, 0.534, 10.882], [-6.205, 0.533, 10.86], [-1.542, 4.889, 10.89], [-6.202, 4.89, 10.864], [-3.897, 2.188, 12.232], [-8.547, 2.184, 12.277], [-3.9, 6.539, 12.202], [-8.546, 6.537, 12.242], [-3.876, 0.547, 12.205], [-8.533, 0.545, 12.23], [-3.87, 4.893, 12.219], [-8.526, 4.887, 12.244], [-0.76, 4.366, 12.271], [-5.41, 4.368, 12.228], [-0.759, 8.717, 12.247], [-5.408, 8.722, 12.207], [-0.777, 2.714, 12.255], [-5.439, 2.719, 12.235], [-0.773, 7.079, 12.212], [-5.431, 7.083, 12.195], [-2.941, 4.261, 13.342], [-7.559, 4.251, 13.326], [-2.95, 8.603, 13.284], [-7.566, 8.596, 13.263], [-1.741, 2.038, 13.304], [-6.36, 2.053, 13.339], [-1.742, 6.445, 13.273], [-6.359, 6.451, 13.303], [-3.083, 2.749, 13.531], [-7.717, 2.749, 13.644], [-3.104, 7.109, 13.465], [-7.733, 7.108, 13.529], [-1.583, 0.534, 13.569], [-6.212, 0.546, 13.494], [-1.579, 4.96, 13.581], [-6.208, 4.952, 13.507], [-4.669, 11.474, 16.48], [-1.589, 11.475, 16.484], [-7.795, 11.47, 16.389], [-4.692, 8.566, 16.479], [-1.57, 8.582, 16.432], [-7.783, 8.558, 16.477], [-4.688, 14.381, 16.481], [-1.573, 14.364, 16.436], [-7.785, 14.392, 16.471], [-3.137, 12.932, 16.33], [-0.022, 12.928, 16.323], [-6.231, 12.926, 16.357], [-3.135, 10.018, 16.343], [-0.027, 10.022, 16.322], [-6.229, 10.027, 16.342], [-3.13, 7.114, 16.356], [-0.034, 7.112, 16.325], [-6.226, 7.11, 16.327], [-6.252, 12.918, 18.475], [-3.127, 12.936, 18.48], [-0.021, 12.924, 18.467], [-6.25, 10.03, 18.474], [-3.126, 10.011, 18.481], [-0.023, 10.024, 18.467], [-6.238, 7.11, 18.483], [-3.116, 7.112, 18.472], [-0.046, 7.11, 18.469], [-4.68, 11.473, 18.458], [-1.577, 11.473, 18.462], [-7.789, 11.473, 18.433], [-4.684, 8.565, 18.458], [-1.574, 8.568, 18.446], [-7.789, 8.563, 18.458], [-4.683, 14.381, 18.458], [-1.574, 14.378, 18.445], [-7.788, 14.384, 18.457], [-4.682, 11.474, 20.58], [-1.579, 11.474, 20.58], [-7.784, 11.474, 20.58], [-4.682, 8.566, 20.58], [-1.579, 8.566, 20.58], [-7.784, 8.566, 20.58], [-4.682, 14.383, 20.58], [-1.579, 14.383, 20.58], [-7.784, 14.383, 20.58], [-3.13, 12.928, 20.58], [-0.028, 12.928, 20.58], [-6.233, 12.928, 20.58], [-3.13, 10.02, 20.58], [-0.028, 10.02, 20.58], [-6.233, 10.02, 20.58], [-3.13, 7.112, 20.58], [-0.028, 7.112, 20.58], [-6.233, 7.112, 20.58], [-6.233, 12.928, 22.692], [-3.13, 12.928, 22.692], [-0.028, 12.928, 22.692], [-6.233, 10.02, 22.692], [-3.13, 10.02, 22.692], [-0.028, 10.02, 22.692], [-6.233, 7.112, 22.692], [-3.13, 7.112, 22.692], [-0.028, 7.112, 22.692], [-4.682, 11.474, 22.692], [-1.579, 11.474, 22.692], [-7.784, 11.474, 22.692], [-4.682, 8.566, 22.692], [-1.579, 8.566, 22.692], [-7.784, 8.566, 22.692], [-4.682, 14.383, 22.692], [-1.579, 14.383, 22.692], [-7.784, 14.383, 22.692]]}, "structure_relaxed_by_DFT": {"cell_angstrom": [[0.0, 8.725, 0.0], [-9.307, 0.0, 0.0], [0.0, 0.0, 28.192]], "elements": ["Be", "Be", "Be", "Be", "O", "O", "O", "O", "Be", "Be", "Be", "Be", "O", "O", "O", "O", "Be", "Be", "Be", "Be", "Be", "Be", "Be", "Be", "O", "O", "O", "O", "O", "O", "O", "O", "Be", "Be", "Be", "Be", "O", "O", "O", "O", "Be", "Be", "Be", "Be", "O", "O", "O", "O", "Be", "Be", "Be", "Be", "Be", "Be", "Be", "Be", "O", "O", "O", "O", "O", "O", "O", "O", "Be", "Be", "Be", "Be", "Be", "Be", "Be", "Be", "O", "O", "O", "O", "O", "O", "O", "O", "Be", "Be", "Be", "Be", "O", "O", "O", "O", "Be", "Be", "Be", "Be", "O", "O", "O", "O", "Be", "Be", "Be", "Be", "Be", "Be", "Be", "Be", "O", "O", "O", "O", "O", "O", "O", "O", "Ti", "Ti", "Ti", "Ti", "Ti", "Ti", "Ti", "Ti", "Ti", "N", "N", "N", "N", "N", "N", "N", "N", "N", "Ti", "Ti", "Ti", "Ti", "Ti", "Ti", "Ti", "Ti", "Ti", "N", "N", "N", "N", "N", "N", "N", "N", "N", "Ti", "Ti", "Ti", "Ti", "Ti", "Ti", "Ti", "Ti", "Ti", "N", "N", "N", "N", "N", "N", "N", "N", "N", "Ti", "Ti", "Ti", "Ti", "Ti", "Ti", "Ti", "Ti", "Ti", "N", "N", "N", "N", "N", "N", "N", "N", "N"], "positions_angstrom": [[-1.718, 2.07, 5.68], [-6.371, 2.07, 5.68], [-1.718, 6.433, 5.68], [-6.371, 6.433, 5.68], [-1.571, 0.567, 5.5], [-6.225, 0.567, 5.5], [-1.571, 4.93, 5.5], [-6.225, 4.93, 5.5], [-2.934, 4.251, 5.682], [-7.588, 4.251, 5.682], [-2.934, 8.614, 5.682], [-7.588, 8.614, 5.682], [-3.082, 2.748, 5.502], [-7.736, 2.748, 5.502], [-3.082, 7.111, 5.502], [-7.736, 7.111, 5.502], [-0.76, 4.362, 6.768], [-5.413, 4.362, 6.768], [-0.76, 0.0, 6.768], [-5.413, 0.0, 6.768], [-3.893, 2.181, 6.768], [-8.547, 2.181, 6.768], [-3.893, 6.543, 6.768], [-8.547, 6.543, 6.768], [-0.779, 2.714, 6.8], [-5.433, 2.714, 6.8], [-0.779, 7.076, 6.8], [-5.433, 7.076, 6.8], [-3.874, 0.533, 6.801], [-8.527, 0.533, 6.801], [-3.874, 4.895, 6.801], [-8.527, 4.895, 6.801], [-1.554, 2.173, 8.177], [-6.208, 2.173, 8.177], [-1.554, 6.536, 8.177], [-6.208, 6.536, 8.177], [-1.545, 0.528, 8.163], [-6.198, 0.528, 8.163], [-1.545, 4.89, 8.163], [-6.198, 4.89, 8.163], [-3.098, 4.354, 8.178], [-7.752, 4.354, 8.178], [-3.098, 8.717, 8.178], [-7.752, 8.717, 8.178], [-3.108, 2.708, 8.164], [-7.762, 2.708, 8.164], [-3.108, 7.071, 8.164], [-7.762, 7.071, 8.164], [-0.776, 4.357, 9.509], [-5.429, 4.357, 9.509], [-0.776, 8.72, 9.509], [-5.429, 8.72, 9.509], [-3.878, 2.176, 9.509], [-8.531, 2.176, 9.509], [-3.878, 6.538, 9.509], [-8.531, 6.538, 9.509], [-0.776, 2.71, 9.509], [-5.429, 2.71, 9.509], [-0.776, 7.072, 9.509], [-5.429, 7.072, 9.509], [-3.878, 0.528, 9.509], [-8.531, 0.528, 9.509], [-3.878, 4.891, 9.509], [-8.531, 4.891, 9.509], [-3.099, 4.355, 10.857], [-7.755, 4.355, 10.849], [-3.098, 8.718, 10.838], [-7.754, 8.718, 10.832], [-1.552, 2.178, 10.845], [-6.208, 2.177, 10.851], [-1.554, 6.533, 10.837], [-6.21, 6.533, 10.843], [-3.106, 2.709, 10.854], [-7.763, 2.708, 10.874], [-3.106, 7.069, 10.838], [-7.763, 7.068, 10.853], [-1.545, 0.529, 10.86], [-6.202, 0.53, 10.841], [-1.543, 4.885, 10.869], [-6.2, 4.885, 10.85], [-3.89, 2.189, 12.247], [-8.541, 2.182, 12.28], [-3.897, 6.534, 12.224], [-8.544, 6.531, 12.251], [-3.876, 0.541, 12.206], [-8.536, 0.536, 12.211], [-3.871, 4.885, 12.236], [-8.531, 4.88, 12.236], [-0.768, 4.364, 12.284], [-5.414, 4.368, 12.25], [-0.762, 8.711, 12.251], [-5.411, 8.718, 12.22], [-0.775, 2.707, 12.242], [-5.436, 2.713, 12.239], [-0.772, 7.071, 12.204], [-5.431, 7.076, 12.204], [-2.962, 4.267, 13.437], [-7.588, 4.257, 13.374], [-2.97, 8.617, 13.344], [-7.594, 8.604, 13.296], [-1.712, 2.039, 13.341], [-6.342, 2.053, 13.395], [-1.715, 6.46, 13.33], [-6.344, 6.468, 13.383], [-3.064, 2.741, 13.509], [-7.718, 2.74, 13.585], [-3.091, 7.113, 13.45], [-7.74, 7.109, 13.505], [-1.579, 0.528, 13.536], [-6.227, 0.538, 13.47], [-1.58, 4.959, 13.558], [-6.227, 4.954, 13.491], [-4.663, 11.474, 16.41], [-1.59, 11.479, 16.425], [-7.795, 11.471, 16.346], [-4.696, 8.567, 16.408], [-1.568, 8.582, 16.367], [-7.782, 8.555, 16.42], [-4.688, 14.382, 16.408], [-1.571, 14.361, 16.378], [-7.786, 14.398, 16.406], [-3.142, 12.934, 16.234], [-0.024, 12.928, 16.258], [-6.233, 12.923, 16.305], [-3.137, 10.014, 16.27], [-0.027, 10.021, 16.258], [-6.23, 10.03, 16.281], [-3.132, 7.113, 16.31], [-0.035, 7.111, 16.259], [-6.222, 7.107, 16.234], [-6.243, 12.921, 18.408], [-3.127, 12.934, 18.416], [-0.021, 12.927, 18.401], [-6.241, 10.028, 18.409], [-3.127, 10.013, 18.414], [-0.025, 10.023, 18.4], [-6.234, 7.111, 18.42], [-3.12, 7.112, 18.404], [-0.042, 7.111, 18.403], [-4.68, 11.475, 18.39], [-1.578, 11.474, 18.4], [-7.788, 11.474, 18.375], [-4.683, 8.566, 18.389], [-1.577, 8.567, 18.379], [-7.788, 8.566, 18.397], [-4.683, 14.382, 18.388], [-1.577, 14.382, 18.384], [-7.787, 14.383, 18.392], [-4.682, 11.474, 20.511], [-1.58, 11.474, 20.511], [-7.784, 11.474, 20.511], [-4.682, 8.566, 20.511], [-1.58, 8.566, 20.511], [-7.784, 8.566, 20.511], [-4.682, 14.382, 20.511], [-1.58, 14.382, 20.511], [-7.784, 14.382, 20.511], [-3.131, 12.928, 20.511], [-0.029, 12.928, 20.511], [-6.233, 12.928, 20.511], [-3.131, 10.02, 20.511], [-0.029, 10.02, 20.511], [-6.233, 10.02, 20.511], [-3.131, 7.112, 20.511], [-0.029, 7.112, 20.511], [-6.233, 7.112, 20.511], [-6.233, 12.928, 22.623], [-3.131, 12.928, 22.623], [-0.029, 12.928, 22.623], [-6.233, 10.02, 22.623], [-3.131, 10.02, 22.623], [-0.029, 10.02, 22.623], [-6.233, 7.112, 22.623], [-3.131, 7.112, 22.623], [-0.029, 7.112, 22.623], [-4.682, 11.474, 22.623], [-1.58, 11.474, 22.623], [-7.784, 11.474, 22.623], [-4.682, 8.566, 22.623], [-1.58, 8.566, 22.623], [-7.784, 8.566, 22.623], [-4.682, 14.382, 22.623], [-1.58, 14.382, 22.623], [-7.784, 14.382, 22.623]]}, "run_times": ["search of a film's placings with PET-MAD (184 atoms): 107 s on 16 vCPUs (AMD EPYC).", "r²SCAN+rVV10 relaxation of a slab, 5 runs (72 to 184 atoms): 41 to 371 s each on 16 vCPUs (AMD EPYC, Intel Xeon).", "r²SCAN+rVV10 levels of a slab (184 atoms): 62 s on 16 vCPUs (AMD EPYC)."]}